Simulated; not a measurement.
{"material": "amorphous Ca₀.₈Nb₀.₂O₁.₁₁N₀.₁₂ on 4H-SiC", "family": "amorphous insulators on GaN and silicon carbide", "design": {"channel": "4H-SiC", "host": "Ca", "guest": "Nb", "share": 0.2, "nitrogen": 0.1}, "what": "one periodic stack of amorphous Ca₀.₈Nb₀.₂O₁.₁₁N₀.₁₂ and 4H-SiC(0001), with two interfaces", "formula": "Ca36Nb9C120H24N7O60Si120", "method": "Quenched from the melt with the learned potential PET-MAD, and partly relaxed in r²SCAN with the channel's inner planes held. The barriers use this stack's line-up, HSE06 edges for the channel, and dielectric-dependent PBE0 edges for the vibrating glass. The channel is two mirrored halves, whose backs are capped with hydrogen and face each other across a gap.", "check_against_measurements": {"summary": "Barriers for holes were compared with 18 photoemission values from three groups, mostly of simple oxides on GaN. A change of insulator within one group's values was 0.63 eV off, against 1.03 eV for predicting no change, but among the metal oxides alone it was hardly better than predicting no change. Barriers for electrons failed the same check (1.6 eV off, no better than no change), and oxynitrides, the interface's own dipole and the other properties are unchecked.", "properties": {"barrier for holes": {"bar": "missed, with an error in a change of 0.63 eV, where 0.5 was allowed and predicting no change gives 1.03", "least_change_taken_as_resolved": "0.65 eV"}}, "failed": {"barrier for electrons": "an error in a change of 1.63 eV, against a bar of 0.50 and 1.60 for predicting no change"}}, "known_limit": "Against 12 measured cases on GaN and SiC, ten of this method's conduction edges were within about 0.8 eV, as often high as low. MgO's was about 3 eV too low, and that of an oxide of Al and Ti 1.5 eV too high. So a change in the barrier for electrons between insulators was no better than predicting none.", "caveats": ["By our own rule, a cell is partly crystallised if its cations' strongest Bragg peak is over half a perfect crystal's. Glassy ones have 0.15 to 0.4 of it, and some lie between.", "The hybrid's gaps of these glasses can miss those of real films by about 2 eV either way. Silica's is 9.9 eV against a measured 8.9 (Afanas'ev and Stesmans, 2000), and MgO's barriers on GaN are 2.3 eV for holes and 0.1 for electrons, against a measured 1.2 and 2.8 (Supardan and colleagues, 2019)."], "quench_ps": 13.8, "partly_crystallised": false, "strongest_bragg_peak_of_the_cations": 0.313, "barriers_ev": {"electrons": -0.775, "holes": 2.552}, "r2scan_gap_at_one_k_point_ev": 1.071, "largest_force_left_ev_angstrom": 0.186, "structure_from_learned_potential": {"lattice_angstrom": [[9.228, 5.328, 0.0], [-9.228, 5.328, 0.0], [0.0, 0.0, 51.905]], "sites_fractional": [["Si", 0.9997, 0.5051, 0.5281], ["Si", 0.1679, 0.8364, 0.5289], ["Si", 0.9997, 1.0, 0.529], ["Si", 0.1653, 0.3344, 0.5286], ["Si", 0.3332, 0.6709, 0.5275], ["Si", 0.3324, 0.1726, 0.5291], ["Si", 0.4958, 0.5002, 0.5281], ["Si", 0.6677, 0.8359, 0.5287], ["Si", 0.5006, 0.0014, 0.528], ["Si", 0.6667, 0.338, 0.527], ["Si", 0.8313, 0.6678, 0.5279], ["Si", 0.8317, 0.1669, 0.5282], ["C", 0.1667, 0.67, 0.5157], ["C", 0.3343, 0.0048, 0.5169], ["C", 0.1659, 0.1685, 0.5162], ["C", 0.3307, 0.5019, 0.516], ["C", 0.5006, 0.836, 0.5158], ["C", 0.4979, 0.3354, 0.5157], ["C", 0.6637, 0.667, 0.5161], ["C", 0.834, 0.0018, 0.5161], ["C", 0.6658, 0.1677, 0.5159], ["C", 0.8338, 0.5029, 0.5152], ["C", 0.0004, 0.8345, 0.5162], ["C", 0.9989, 0.3356, 0.5165], ["Si", 0.1664, 0.6673, 0.4795], ["Si", 0.3334, 0.0011, 0.48], ["Si", 0.1665, 0.1668, 0.4799], ["Si", 0.3327, 0.5002, 0.4796], ["Si", 0.5003, 0.8339, 0.4795], ["Si", 0.4992, 0.3336, 0.4795], ["Si", 0.666, 0.6666, 0.4798], ["Si", 0.8336, 0.0002, 0.4798], ["Si", 0.6664, 0.1664, 0.4796], ["Si", 0.8337, 0.5007, 0.4793], ["Si", 0.0002, 0.8336, 0.4799], ["Si", 0.9998, 0.3336, 0.4799], ["C", 0.1667, 0.5, 0.4674], ["C", 0.3333, 0.8333, 0.4674], ["C", 0.1667, 1.0, 0.4674], ["C", 0.3333, 0.3333, 0.4674], ["C", 0.5, 0.6667, 0.4674], ["C", 0.5, 0.1667, 0.4674], ["C", 0.6667, 0.5, 0.4674], ["C", 0.8333, 0.8333, 0.4674], ["C", 0.6667, 1.0, 0.4674], ["C", 0.8333, 0.3333, 0.4674], ["C", 0.0, 0.6667, 0.4674], ["C", 0.0, 0.1667, 0.4674], ["Si", 0.1667, 0.5, 0.431], ["Si", 0.3333, 0.8333, 0.431], ["Si", 0.1667, 1.0, 0.431], ["Si", 0.3333, 0.3333, 0.431], ["Si", 0.5, 0.6667, 0.431], ["Si", 0.5, 0.1667, 0.431], ["Si", 0.6667, 0.5, 0.431], ["Si", 0.8333, 0.8333, 0.431], ["Si", 0.6667, 1.0, 0.431], ["Si", 0.8333, 0.3333, 0.431], ["Si", 0.0, 0.6667, 0.431], ["Si", 0.0, 0.1667, 0.431], ["C", 0.1667, 0.6667, 0.4188], ["C", 0.3333, 0.0, 0.4188], ["C", 0.1667, 0.1667, 0.4188], ["C", 0.3333, 0.5, 0.4188], ["C", 0.5, 0.8333, 0.4188], ["C", 0.5, 0.3333, 0.4188], ["C", 0.6667, 0.6667, 0.4188], ["C", 0.8333, 0.0, 0.4188], ["C", 0.6667, 0.1667, 0.4188], ["C", 0.8333, 0.5, 0.4188], ["C", 0.0, 0.8333, 0.4188], ["C", 0.0, 0.3333, 0.4188], ["Si", 0.1667, 0.6667, 0.3824], ["Si", 0.3333, 0.0, 0.3824], ["Si", 0.1667, 0.1667, 0.3824], ["Si", 0.3333, 0.5, 0.3824], ["Si", 0.5, 0.8333, 0.3824], ["Si", 0.5, 0.3333, 0.3824], ["Si", 0.6667, 0.6667, 0.3824], ["Si", 0.8333, 0.0, 0.3824], ["Si", 0.6667, 0.1667, 0.3824], ["Si", 0.8333, 0.5, 0.3824], ["Si", 0.0, 0.8333, 0.3824], ["Si", 0.0, 0.3333, 0.3824], ["C", 1.0, 0.5, 0.3704], ["C", 0.1667, 0.8333, 0.3704], ["C", 0.0, 0.0, 0.3704], ["C", 0.1667, 0.3333, 0.3704], ["C", 0.3333, 0.6667, 0.3704], ["C", 0.3333, 0.1667, 0.3704], ["C", 0.5, 0.5, 0.3704], ["C", 0.6667, 0.8333, 0.3704], ["C", 0.5, 1.0, 0.3704], ["C", 0.6667, 0.3333, 0.3704], ["C", 0.8333, 0.6667, 0.3704], ["C", 0.8333, 0.1667, 0.3704], ["Si", 1.0, 0.5, 0.3339], ["Si", 0.1667, 0.8333, 0.3339], ["Si", 0.0, 0.0, 0.3339], ["Si", 0.1667, 0.3333, 0.3339], ["Si", 0.3333, 0.6667, 0.3339], ["Si", 0.3333, 0.1667, 0.3339], ["Si", 0.5, 0.5, 0.3339], ["Si", 0.6667, 0.8333, 0.3339], ["Si", 0.5, 1.0, 0.3339], ["Si", 0.6667, 0.3333, 0.3339], ["Si", 0.8333, 0.6667, 0.3339], ["Si", 0.8333, 0.1667, 0.3339], ["C", 0.1667, 0.6667, 0.3218], ["C", 0.3333, 0.0, 0.3218], ["C", 0.1667, 0.1667, 0.3218], ["C", 0.3333, 0.5, 0.3218], ["C", 0.5, 0.8333, 0.3218], ["C", 0.5, 0.3333, 0.3218], ["C", 0.6667, 0.6667, 0.3218], ["C", 0.8333, 0.0, 0.3218], ["C", 0.6667, 0.1667, 0.3218], ["C", 0.8333, 0.5, 0.3218], ["C", 0.0, 0.8333, 0.3218], ["C", 0.0, 0.3333, 0.3218], ["H", 0.1667, 0.6667, 0.3012], ["H", 0.3333, 0.0, 0.3012], ["H", 0.1667, 0.1667, 0.3012], ["H", 0.3333, 0.5, 0.3012], ["H", 0.5, 0.8333, 0.3012], ["H", 0.5, 0.3333, 0.3012], ["H", 0.6667, 0.6667, 0.3012], ["H", 0.8333, 0.0, 0.3012], ["H", 0.6667, 0.1667, 0.3012], ["H", 0.8333, 0.5, 0.3012], ["H", 0.0, 0.8333, 0.3012], ["H", 0.0, 0.3333, 0.3012], ["Si", 0.0004, 0.5002, 0.0016], ["Si", 0.169, 0.8336, 0.9989], ["Si", 0.006, 0.9978, 0.9985], ["Si", 0.1641, 0.3281, 0.9976], ["Si", 0.3338, 0.6644, 0.9975], ["Si", 0.3362, 0.1686, 0.9998], ["Si", 0.4972, 0.4969, 0.9983], ["Si", 0.6663, 0.8333, 0.007], ["Si", 0.4989, 0.0038, 0.9983], ["Si", 0.6727, 0.3383, 0.001], ["Si", 0.8364, 0.6688, 0.9998], ["Si", 0.8312, 0.1655, 0.998], ["C", 0.1702, 0.6675, 0.0117], ["C", 0.3336, 0.0003, 0.012], ["C", 0.1672, 0.1657, 0.0118], ["C", 0.3317, 0.4976, 0.0109], ["C", 0.4992, 0.8343, 0.0114], ["C", 0.5029, 0.3355, 0.0121], ["C", 0.6655, 0.6651, 0.0118], ["C", 0.8363, 0.0003, 0.0109], ["C", 0.6675, 0.1667, 0.0118], ["C", 0.8357, 0.5038, 0.0135], ["C", 0.0021, 0.8332, 0.0122], ["C", 0.9985, 0.3297, 0.0117], ["Si", 0.1675, 0.6669, 0.048], ["Si", 0.3332, 0.0003, 0.0481], ["Si", 0.1671, 0.1666, 0.0479], ["Si", 0.3321, 0.4988, 0.0475], ["Si", 0.4985, 0.8333, 0.0486], ["Si", 0.4999, 0.3335, 0.0482], ["Si", 0.6661, 0.6653, 0.0489], ["Si", 0.8351, 0.0015, 0.0486], ["Si", 0.6669, 0.167, 0.0481], ["Si", 0.834, 0.5009, 0.049], ["Si", 0.0013, 0.8336, 0.0482], ["Si", 0.9998, 0.3325, 0.048], ["C", 0.1667, 0.5, 0.0605], ["C", 0.3333, 0.8333, 0.0605], ["C", 0.1667, 1.0, 0.0605], ["C", 0.3333, 0.3333, 0.0605], ["C", 0.5, 0.6667, 0.0605], ["C", 0.5, 0.1667, 0.0605], ["C", 0.6667, 0.5, 0.0605], ["C", 0.8333, 0.8333, 0.0605], ["C", 0.6667, 1.0, 0.0605], ["C", 0.8333, 0.3333, 0.0605], ["C", 0.0, 0.6667, 0.0605], ["C", 0.0, 0.1667, 0.0605], ["Si", 0.1667, 0.5, 0.097], ["Si", 0.3333, 0.8333, 0.097], ["Si", 0.1667, 1.0, 0.097], ["Si", 0.3333, 0.3333, 0.097], ["Si", 0.5, 0.6667, 0.097], ["Si", 0.5, 0.1667, 0.097], ["Si", 0.6667, 0.5, 0.097], ["Si", 0.8333, 0.8333, 0.097], ["Si", 0.6667, 1.0, 0.097], ["Si", 0.8333, 0.3333, 0.097], ["Si", 0.0, 0.6667, 0.097], ["Si", 0.0, 0.1667, 0.097], ["C", 0.1667, 0.6667, 0.1092], ["C", 0.3333, 0.0, 0.1092], ["C", 0.1667, 0.1667, 0.1092], ["C", 0.3333, 0.5, 0.1092], ["C", 0.5, 0.8333, 0.1092], ["C", 0.5, 0.3333, 0.1092], ["C", 0.6667, 0.6667, 0.1092], ["C", 0.8333, 0.0, 0.1092], ["C", 0.6667, 0.1667, 0.1092], ["C", 0.8333, 0.5, 0.1092], ["C", 0.0, 0.8333, 0.1092], ["C", 0.0, 0.3333, 0.1092], ["Si", 0.1667, 0.6667, 0.1455], ["Si", 0.3333, 0.0, 0.1455], ["Si", 0.1667, 0.1667, 0.1455], ["Si", 0.3333, 0.5, 0.1455], ["Si", 0.5, 0.8333, 0.1455], ["Si", 0.5, 0.3333, 0.1455], ["Si", 0.6667, 0.6667, 0.1455], ["Si", 0.8333, 0.0, 0.1455], ["Si", 0.6667, 0.1667, 0.1455], ["Si", 0.8333, 0.5, 0.1455], ["Si", 0.0, 0.8333, 0.1455], ["Si", 0.0, 0.3333, 0.1455], ["C", 1.0, 0.5, 0.1576], ["C", 0.1667, 0.8333, 0.1576], ["C", 0.0, 0.0, 0.1576], ["C", 0.1667, 0.3333, 0.1576], ["C", 0.3333, 0.6667, 0.1576], ["C", 0.3333, 0.1667, 0.1576], ["C", 0.5, 0.5, 0.1576], ["C", 0.6667, 0.8333, 0.1576], ["C", 0.5, 1.0, 0.1576], ["C", 0.6667, 0.3333, 0.1576], ["C", 0.8333, 0.6667, 0.1576], ["C", 0.8333, 0.1667, 0.1576], ["Si", 1.0, 0.5, 0.194], ["Si", 0.1667, 0.8333, 0.194], ["Si", 0.0, 0.0, 0.194], ["Si", 0.1667, 0.3333, 0.194], ["Si", 0.3333, 0.6667, 0.194], ["Si", 0.3333, 0.1667, 0.194], ["Si", 0.5, 0.5, 0.194], ["Si", 0.6667, 0.8333, 0.194], ["Si", 0.5, 1.0, 0.194], ["Si", 0.6667, 0.3333, 0.194], ["Si", 0.8333, 0.6667, 0.194], ["Si", 0.8333, 0.1667, 0.194], ["C", 0.1667, 0.6667, 0.2062], ["C", 0.3333, 0.0, 0.2062], ["C", 0.1667, 0.1667, 0.2062], ["C", 0.3333, 0.5, 0.2062], ["C", 0.5, 0.8333, 0.2062], ["C", 0.5, 0.3333, 0.2062], ["C", 0.6667, 0.6667, 0.2062], ["C", 0.8333, 0.0, 0.2062], ["C", 0.6667, 0.1667, 0.2062], ["C", 0.8333, 0.5, 0.2062], ["C", 0.0, 0.8333, 0.2062], ["C", 0.0, 0.3333, 0.2062], ["H", 0.1667, 0.6667, 0.2268], ["H", 0.3333, 0.0, 0.2268], ["H", 0.1667, 0.1667, 0.2268], ["H", 0.3333, 0.5, 0.2268], ["H", 0.5, 0.8333, 0.2268], ["H", 0.5, 0.3333, 0.2268], ["H", 0.6667, 0.6667, 0.2268], ["H", 0.8333, 0.0, 0.2268], ["H", 0.6667, 0.1667, 0.2268], ["H", 0.8333, 0.5, 0.2268], ["H", 0.0, 0.8333, 0.2268], ["H", 0.0, 0.3333, 0.2268], ["O", 0.0638, 0.0012, 0.9061], ["O", 0.4613, 0.5139, 0.9117], ["O", 0.0015, 0.5143, 0.5597], ["Ca", 0.8505, 0.8246, 0.8948], ["Nb", 0.2164, 0.8292, 0.6407], ["O", 0.8283, 0.632, 0.9136], ["O", 0.6943, 0.3532, 0.9699], ["Ca", 0.9845, 0.6813, 0.5864], ["N", 0.499, 0.3541, 0.6088], ["O", 0.9158, 0.3886, 0.7826], ["N", 0.9903, 0.4135, 0.9216], ["O", 0.1695, 0.0586, 0.7142], ["Ca", 0.8451, 0.3657, 0.6412], ["O", 0.3443, 0.1762, 0.9687], ["O", 0.165, 0.8335, 0.9677], ["O", 0.3474, 0.9816, 0.61], ["O", 0.826, 0.6656, 0.559], ["N", 0.9114, 0.4762, 0.7134], ["O", 0.4807, 0.4908, 0.5597], ["Ca", 0.6082, 0.321, 0.7178], ["O", 0.6477, 0.458, 0.8685], ["Ca", 0.6412, 0.5247, 0.829], ["Ca", 0.2547, 0.9603, 0.7446], ["O", 0.1434, 0.1751, 0.6682], ["O", 0.6704, 0.7116, 0.6541], ["Ca", 0.2852, 0.2469, 0.8166], ["Ca", 0.1547, 0.3431, 0.6406], ["O", 0.0755, 0.8084, 0.7777], ["O", 0.4814, 0.8094, 0.6029], ["Ca", 0.4513, 0.6838, 0.6384], ["Ca", 0.1652, 0.0096, 0.5889], ["Nb", 0.8507, 0.8075, 0.6356], ["Ca", 0.1932, 0.6205, 0.6891], ["O", 0.5051, 0.499, 0.9672], ["Ca", 0.172, 0.507, 0.5855], ["Nb", 0.4629, 0.392, 0.8852], ["Ca", 0.9279, 0.5706, 0.7558], ["O", 0.2771, 0.8141, 0.7165], ["Ca", 0.6152, 0.0027, 0.9356], ["O", 0.0156, 0.2674, 0.7257], ["O", 0.343, 0.6693, 0.9667], ["Nb", 0.0589, 0.8085, 0.814], ["Ca", 0.4495, 0.9622, 0.6923], ["O", 0.6846, 0.2526, 0.9231], ["Ca", 0.1084, 0.4881, 0.8086], ["O", 0.3338, 0.6843, 0.5591], ["Ca", 0.9928, 0.159, 0.5861], ["Nb", 0.3394, 0.8353, 0.5835], ["O", 0.3348, 0.1861, 0.5612], ["Ca", 0.4987, 0.2048, 0.6408], ["O", 0.1896, 0.3475, 0.7906], ["O", 0.6968, 0.4653, 0.7547], ["O", 0.8307, 0.672, 0.969], ["Ca", 0.2534, 0.4937, 0.9392], ["O", 0.4999, 0.9933, 0.5606], ["O", 0.9899, 0.4973, 0.9703], ["O", 0.5106, 0.3543, 0.8021], ["Ca", 0.5211, 0.5011, 0.6761], ["Ca", 0.5199, 0.3185, 0.9434], ["Ca", 0.9936, 0.6632, 0.9438], ["O", 0.6864, 0.1601, 0.7039], ["O", 0.3413, 0.5002, 0.6104], ["Ca", 0.9645, 0.1028, 0.9368], ["O", 0.1889, 0.2072, 0.6078], ["O", 0.394, 0.2128, 0.9027], ["O", 0.8066, 0.6473, 0.6157], ["O", 0.8301, 0.9336, 0.6142], ["Ca", 0.6556, 0.6615, 0.5835], ["O", 0.7435, 0.897, 0.9226], ["Ca", 0.2217, 0.3125, 0.7043], ["O", 0.9416, 0.8467, 0.6726], ["Ca", 0.6775, 0.9918, 0.5906], ["O", 0.3573, 0.7993, 0.659], ["O", 0.673, 0.1971, 0.6156], ["O", 0.1535, 0.3163, 0.9665], ["Ca", 0.8136, 0.4369, 0.8947], ["Ca", 0.8284, 0.3391, 0.5829], ["Nb", 0.3597, 0.3585, 0.5901], ["O", 0.4946, 0.0024, 0.9677], ["O", 0.8659, 0.7177, 0.8236], ["Ca", 0.6684, 0.6721, 0.9413], ["O", 0.8264, 0.1651, 0.56], ["Ca", 0.996, 0.2485, 0.7672], ["O", 0.062, 0.8722, 0.6261], ["Nb", 0.8885, 0.2985, 0.7038], ["O", 0.0056, 0.001, 0.5601], ["N", 0.2915, 0.0049, 0.6644], ["Nb", 0.1317, 0.0091, 0.6799], ["Ca", 0.4611, 0.3919, 0.7592], ["O", 0.4606, 0.1686, 0.7519], ["O", 0.1873, 0.7009, 0.6089], ["O", 0.1278, 0.69, 0.8249], ["Ca", 0.6452, 0.2809, 0.7801], ["O", 0.6681, 0.341, 0.5578], ["N", 0.3298, 0.338, 0.8586], ["Ca", 0.1987, 0.014, 0.9428], ["O", 0.6652, 0.3956, 0.6695], ["O", 0.0121, 0.9956, 0.9675], ["Ca", 0.2109, 0.0899, 0.8738], ["O", 0.4506, 0.4072, 0.7155], ["Nb", 0.8483, 0.3297, 0.9475], ["Ca", 0.5142, 0.1824, 0.5839], ["O", 0.3121, 0.5031, 0.6719], ["O", 0.9937, 0.3513, 0.6116], ["O", 0.1673, 0.3349, 0.5602], ["N", 0.8272, 0.1595, 0.9645], ["O", 0.0632, 0.6662, 0.6584], ["N", 0.191, 0.8416, 0.562], ["Ca", 0.8648, 0.6045, 0.6825], ["O", 0.979, 0.3384, 0.6715], ["O", 0.1589, 0.996, 0.8299], ["O", 0.67, 0.8393, 0.5597]]}, "structure_after_r2scan": {"lattice_angstrom": [[9.228, 5.328, 0.0], [-9.228, 5.328, 0.0], [0.0, 0.0, 51.905]], "sites_fractional": [["Si", 0.0006, 0.5025, 0.5278], ["Si", 0.1696, 0.8356, 0.5286], ["Si", 0.0016, 0.9992, 0.5293], ["Si", 0.1675, 0.3344, 0.5285], ["Si", 0.3345, 0.6696, 0.527], ["Si", 0.3347, 0.172, 0.5292], ["Si", 0.4981, 0.5004, 0.5275], ["Si", 0.6693, 0.8336, 0.5287], ["Si", 0.5027, 0.0013, 0.5277], ["Si", 0.6685, 0.3364, 0.5273], ["Si", 0.8331, 0.6662, 0.5275], ["Si", 0.8334, 0.1654, 0.5284], ["C", 0.1675, 0.6684, 0.5157], ["C", 0.3361, 0.0045, 0.517], ["C", 0.1677, 0.1678, 0.5166], ["C", 0.3324, 0.5015, 0.5159], ["C", 0.5024, 0.8353, 0.516], ["C", 0.5001, 0.3348, 0.516], ["C", 0.6659, 0.6664, 0.5159], ["C", 0.8354, 0.0004, 0.5164], ["C", 0.6678, 0.1672, 0.5161], ["C", 0.8349, 0.5011, 0.5153], ["C", 0.0019, 0.8341, 0.5163], ["C", 0.0002, 0.334, 0.5167], ["Si", 0.1663, 0.6669, 0.4795], ["Si", 0.3337, 0.0011, 0.4799], ["Si", 0.1668, 0.1667, 0.48], ["Si", 0.3329, 0.5001, 0.4795], ["Si", 0.5007, 0.8338, 0.4795], ["Si", 0.4996, 0.3333, 0.4796], ["Si", 0.6664, 0.6666, 0.4796], ["Si", 0.8339, 0.0, 0.4799], ["Si", 0.6668, 0.1663, 0.4796], ["Si", 0.8337, 0.5002, 0.4793], ["Si", 0.0005, 0.8335, 0.4799], ["Si", 0.9999, 0.3331, 0.4799], ["C", 0.1667, 0.5, 0.4674], ["C", 0.3333, 0.8333, 0.4674], ["C", 0.1667, 1.0, 0.4674], ["C", 0.3333, 0.3333, 0.4674], ["C", 0.5, 0.6667, 0.4674], ["C", 0.5, 0.1667, 0.4674], ["C", 0.6667, 0.5, 0.4674], ["C", 0.8333, 0.8333, 0.4674], ["C", 0.6667, 1.0, 0.4674], ["C", 0.8333, 0.3333, 0.4674], ["C", 0.0, 0.6667, 0.4674], ["C", 0.0, 0.1667, 0.4674], ["Si", 0.1667, 0.5, 0.431], ["Si", 0.3333, 0.8333, 0.431], ["Si", 0.1667, 1.0, 0.431], ["Si", 0.3333, 0.3333, 0.431], ["Si", 0.5, 0.6667, 0.431], ["Si", 0.5, 0.1667, 0.431], ["Si", 0.6667, 0.5, 0.431], ["Si", 0.8333, 0.8333, 0.431], ["Si", 0.6667, 1.0, 0.431], ["Si", 0.8333, 0.3333, 0.431], ["Si", 0.0, 0.6667, 0.431], ["Si", 0.0, 0.1667, 0.431], ["C", 0.1667, 0.6667, 0.4188], ["C", 0.3333, 0.0, 0.4188], ["C", 0.1667, 0.1667, 0.4188], ["C", 0.3333, 0.5, 0.4188], ["C", 0.5, 0.8333, 0.4188], ["C", 0.5, 0.3333, 0.4188], ["C", 0.6667, 0.6667, 0.4188], ["C", 0.8333, 0.0, 0.4188], ["C", 0.6667, 0.1667, 0.4188], ["C", 0.8333, 0.5, 0.4188], ["C", 0.0, 0.8333, 0.4188], ["C", 0.0, 0.3333, 0.4188], ["Si", 0.1667, 0.6667, 0.3824], ["Si", 0.3333, 0.0, 0.3824], ["Si", 0.1667, 0.1667, 0.3824], ["Si", 0.3333, 0.5, 0.3824], ["Si", 0.5, 0.8333, 0.3824], ["Si", 0.5, 0.3333, 0.3824], ["Si", 0.6667, 0.6667, 0.3824], ["Si", 0.8333, 0.0, 0.3824], ["Si", 0.6667, 0.1667, 0.3824], ["Si", 0.8333, 0.5, 0.3824], ["Si", 0.0, 0.8333, 0.3824], ["Si", 0.0, 0.3333, 0.3824], ["C", 1.0, 0.5, 0.3704], ["C", 0.1667, 0.8333, 0.3704], ["C", 0.0, 0.0, 0.3704], ["C", 0.1667, 0.3333, 0.3704], ["C", 0.3333, 0.6667, 0.3704], ["C", 0.3333, 0.1667, 0.3704], ["C", 0.5, 0.5, 0.3704], ["C", 0.6667, 0.8333, 0.3704], ["C", 0.5, 1.0, 0.3704], ["C", 0.6667, 0.3333, 0.3704], ["C", 0.8333, 0.6667, 0.3704], ["C", 0.8333, 0.1667, 0.3704], ["Si", 1.0, 0.5, 0.3339], ["Si", 0.1667, 0.8333, 0.3339], ["Si", 0.0, 0.0, 0.3339], ["Si", 0.1667, 0.3333, 0.3339], ["Si", 0.3333, 0.6667, 0.3339], ["Si", 0.3333, 0.1667, 0.3339], ["Si", 0.5, 0.5, 0.3339], ["Si", 0.6667, 0.8333, 0.3339], ["Si", 0.5, 1.0, 0.3339], ["Si", 0.6667, 0.3333, 0.3339], ["Si", 0.8333, 0.6667, 0.3339], ["Si", 0.8333, 0.1667, 0.3339], ["C", 0.1667, 0.6667, 0.3218], ["C", 0.3333, 0.0, 0.3218], ["C", 0.1667, 0.1667, 0.3218], ["C", 0.3333, 0.5, 0.3218], ["C", 0.5, 0.8333, 0.3218], ["C", 0.5, 0.3333, 0.3218], ["C", 0.6667, 0.6667, 0.3218], ["C", 0.8333, 0.0, 0.3218], ["C", 0.6667, 0.1667, 0.3218], ["C", 0.8333, 0.5, 0.3218], ["C", 0.0, 0.8333, 0.3218], ["C", 0.0, 0.3333, 0.3218], ["H", 0.1667, 0.6667, 0.3012], ["H", 0.3333, 0.0, 0.3012], ["H", 0.1667, 0.1667, 0.3012], ["H", 0.3333, 0.5, 0.3012], ["H", 0.5, 0.8333, 0.3012], ["H", 0.5, 0.3333, 0.3012], ["H", 0.6667, 0.6667, 0.3012], ["H", 0.8333, 0.0, 0.3012], ["H", 0.6667, 0.1667, 0.3012], ["H", 0.8333, 0.5, 0.3012], ["H", 0.0, 0.8333, 0.3012], ["H", 0.0, 0.3333, 0.3012], ["Si", 0.9981, 0.4974, 0.001], ["Si", 0.1633, 0.8263, 0.999], ["Si", 0.0038, 0.9959, 0.9992], ["Si", 0.1624, 0.3275, 0.9973], ["Si", 0.335, 0.664, 0.9978], ["Si", 0.3331, 0.1655, 0.9996], ["Si", 0.4939, 0.4938, 0.9989], ["Si", 0.6645, 0.8324, 0.0073], ["Si", 0.4952, 0.0008, 0.9988], ["Si", 0.6692, 0.3367, 0.0011], ["Si", 0.8327, 0.668, 0.0004], ["Si", 0.8293, 0.164, 0.998], ["C", 0.1681, 0.6636, 0.0115], ["C", 0.3289, 0.9965, 0.0117], ["C", 0.1658, 0.1652, 0.0115], ["C", 0.3296, 0.4958, 0.0109], ["C", 0.4978, 0.8336, 0.0118], ["C", 0.4999, 0.3323, 0.012], ["C", 0.662, 0.6633, 0.0121], ["C", 0.8349, 0.9995, 0.0109], ["C", 0.6652, 0.1657, 0.0115], ["C", 0.834, 0.5023, 0.013], ["C", 0.9997, 0.831, 0.0124], ["C", 0.9969, 0.3285, 0.0113], ["Si", 0.167, 0.6659, 0.048], ["Si", 0.3322, 0.9995, 0.048], ["Si", 0.1669, 0.1665, 0.0479], ["Si", 0.3315, 0.4982, 0.0476], ["Si", 0.4985, 0.8331, 0.0489], ["Si", 0.4993, 0.3327, 0.0483], ["Si", 0.6654, 0.6652, 0.0492], ["Si", 0.8346, 0.0011, 0.0488], ["Si", 0.6665, 0.1668, 0.048], ["Si", 0.834, 0.5007, 0.0488], ["Si", 0.001, 0.8332, 0.0484], ["Si", 0.9994, 0.3323, 0.0479], ["C", 0.1667, 0.5, 0.0605], ["C", 0.3333, 0.8333, 0.0605], ["C", 0.1667, 1.0, 0.0605], ["C", 0.3333, 0.3333, 0.0605], ["C", 0.5, 0.6667, 0.0605], ["C", 0.5, 0.1667, 0.0605], ["C", 0.6667, 0.5, 0.0605], ["C", 0.8333, 0.8333, 0.0605], ["C", 0.6667, 1.0, 0.0605], ["C", 0.8333, 0.3333, 0.0605], ["C", 0.0, 0.6667, 0.0605], ["C", 0.0, 0.1667, 0.0605], ["Si", 0.1667, 0.5, 0.097], ["Si", 0.3333, 0.8333, 0.097], ["Si", 0.1667, 1.0, 0.097], ["Si", 0.3333, 0.3333, 0.097], ["Si", 0.5, 0.6667, 0.097], ["Si", 0.5, 0.1667, 0.097], ["Si", 0.6667, 0.5, 0.097], ["Si", 0.8333, 0.8333, 0.097], ["Si", 0.6667, 1.0, 0.097], ["Si", 0.8333, 0.3333, 0.097], ["Si", 0.0, 0.6667, 0.097], ["Si", 0.0, 0.1667, 0.097], ["C", 0.1667, 0.6667, 0.1092], ["C", 0.3333, 0.0, 0.1092], ["C", 0.1667, 0.1667, 0.1092], ["C", 0.3333, 0.5, 0.1092], ["C", 0.5, 0.8333, 0.1092], ["C", 0.5, 0.3333, 0.1092], ["C", 0.6667, 0.6667, 0.1092], ["C", 0.8333, 0.0, 0.1092], ["C", 0.6667, 0.1667, 0.1092], ["C", 0.8333, 0.5, 0.1092], ["C", 0.0, 0.8333, 0.1092], ["C", 0.0, 0.3333, 0.1092], ["Si", 0.1667, 0.6667, 0.1455], ["Si", 0.3333, 0.0, 0.1455], ["Si", 0.1667, 0.1667, 0.1455], ["Si", 0.3333, 0.5, 0.1455], ["Si", 0.5, 0.8333, 0.1455], ["Si", 0.5, 0.3333, 0.1455], ["Si", 0.6667, 0.6667, 0.1455], ["Si", 0.8333, 0.0, 0.1455], ["Si", 0.6667, 0.1667, 0.1455], ["Si", 0.8333, 0.5, 0.1455], ["Si", 0.0, 0.8333, 0.1455], ["Si", 0.0, 0.3333, 0.1455], ["C", 1.0, 0.5, 0.1576], ["C", 0.1667, 0.8333, 0.1576], ["C", 0.0, 0.0, 0.1576], ["C", 0.1667, 0.3333, 0.1576], ["C", 0.3333, 0.6667, 0.1576], ["C", 0.3333, 0.1667, 0.1576], ["C", 0.5, 0.5, 0.1576], ["C", 0.6667, 0.8333, 0.1576], ["C", 0.5, 1.0, 0.1576], ["C", 0.6667, 0.3333, 0.1576], ["C", 0.8333, 0.6667, 0.1576], ["C", 0.8333, 0.1667, 0.1576], ["Si", 1.0, 0.5, 0.194], ["Si", 0.1667, 0.8333, 0.194], ["Si", 0.0, 0.0, 0.194], ["Si", 0.1667, 0.3333, 0.194], ["Si", 0.3333, 0.6667, 0.194], ["Si", 0.3333, 0.1667, 0.194], ["Si", 0.5, 0.5, 0.194], ["Si", 0.6667, 0.8333, 0.194], ["Si", 0.5, 1.0, 0.194], ["Si", 0.6667, 0.3333, 0.194], ["Si", 0.8333, 0.6667, 0.194], ["Si", 0.8333, 0.1667, 0.194], ["C", 0.1667, 0.6667, 0.2062], ["C", 0.3333, 0.0, 0.2062], ["C", 0.1667, 0.1667, 0.2062], ["C", 0.3333, 0.5, 0.2062], ["C", 0.5, 0.8333, 0.2062], ["C", 0.5, 0.3333, 0.2062], ["C", 0.6667, 0.6667, 0.2062], ["C", 0.8333, 0.0, 0.2062], ["C", 0.6667, 0.1667, 0.2062], ["C", 0.8333, 0.5, 0.2062], ["C", 0.0, 0.8333, 0.2062], ["C", 0.0, 0.3333, 0.2062], ["H", 0.1667, 0.6667, 0.2268], ["H", 0.3333, 0.0, 0.2268], ["H", 0.1667, 0.1667, 0.2268], ["H", 0.3333, 0.5, 0.2268], ["H", 0.5, 0.8333, 0.2268], ["H", 0.5, 0.3333, 0.2268], ["H", 0.6667, 0.6667, 0.2268], ["H", 0.8333, 0.0, 0.2268], ["H", 0.6667, 0.1667, 0.2268], ["H", 0.8333, 0.5, 0.2268], ["H", 0.0, 0.8333, 0.2268], ["H", 0.0, 0.3333, 0.2268], ["O", 0.075, 0.991, 0.9058], ["O", 0.3959, 0.5396, 0.9079], ["O", 0.003, 0.509, 0.5597], ["Ca", 0.8308, 0.8052, 0.8947], ["Nb", 0.2529, 0.8455, 0.6404], ["O", 0.7648, 0.5994, 0.9159], ["O", 0.6871, 0.3547, 0.9694], ["Ca", 0.9905, 0.6764, 0.5845], ["N", 0.5174, 0.3756, 0.6071], ["O", 0.9826, 0.4001, 0.7888], ["N", 0.9443, 0.421, 0.9197], ["O", 0.2044, 0.0541, 0.7122], ["Ca", 0.8673, 0.3652, 0.6427], ["O", 0.3397, 0.1712, 0.9682], ["O", 0.1481, 0.8107, 0.9677], ["O", 0.3544, 0.9835, 0.6089], ["O", 0.8298, 0.6616, 0.5587], ["N", 0.9498, 0.4902, 0.7188], ["O", 0.4843, 0.4938, 0.5592], ["Ca", 0.6514, 0.343, 0.7222], ["O", 0.6365, 0.5964, 0.8644], ["Ca", 0.7023, 0.5768, 0.8251], ["Ca", 0.3082, 0.9718, 0.7431], ["O", 0.1656, 0.1769, 0.6684], ["O", 0.691, 0.7354, 0.6549], ["Ca", 0.3357, 0.2534, 0.8188], ["Ca", 0.1757, 0.3451, 0.641], ["O", 0.1489, 0.8316, 0.7786], ["O", 0.485, 0.8115, 0.6034], ["Ca", 0.4713, 0.6792, 0.6371], ["Ca", 0.1673, 0.0064, 0.5898], ["Nb", 0.8741, 0.8272, 0.6379], ["Ca", 0.2442, 0.6398, 0.6891], ["O", 0.5006, 0.4927, 0.9677], ["Ca", 0.1757, 0.5086, 0.5857], ["Nb", 0.4503, 0.4644, 0.8807], ["Ca", 0.9737, 0.5751, 0.7625], ["O", 0.3484, 0.8364, 0.7156], ["Ca", 0.6044, 0.9897, 0.9366], ["O", 0.0598, 0.28, 0.7267], ["O", 0.3528, 0.6716, 0.9669], ["Nb", 0.1361, 0.8234, 0.8147], ["Ca", 0.5031, 0.9826, 0.6885], ["O", 0.6509, 0.2214, 0.9246], ["Ca", 0.1809, 0.4832, 0.8179], ["O", 0.3368, 0.6837, 0.5589], ["Ca", 0.0029, 0.1626, 0.5863], ["Nb", 0.3444, 0.8352, 0.5821], ["O", 0.3392, 0.1851, 0.5617], ["Ca", 0.5255, 0.2534, 0.6429], ["O", 0.268, 0.365, 0.7898], ["O", 0.739, 0.4778, 0.7613], ["O", 0.8208, 0.6741, 0.9695], ["Ca", 0.213, 0.5022, 0.9403], ["O", 0.5042, 0.9945, 0.5607], ["O", 0.9847, 0.4884, 0.9694], ["O", 0.5655, 0.3651, 0.809], ["Ca", 0.571, 0.5507, 0.6841], ["Ca", 0.5093, 0.3236, 0.9431], ["Ca", 0.962, 0.6477, 0.9433], ["O", 0.7299, 0.1831, 0.7056], ["O", 0.3418, 0.4992, 0.6098], ["Ca", 0.9632, 0.0977, 0.9379], ["O", 0.2018, 0.2085, 0.6077], ["O", 0.4587, 0.303, 0.8951], ["O", 0.8384, 0.6761, 0.6164], ["O", 0.8577, 0.957, 0.6164], ["Ca", 0.6658, 0.6534, 0.5836], ["O", 0.7449, 0.8972, 0.9227], ["Ca", 0.26, 0.3092, 0.7048], ["O", 0.9554, 0.8491, 0.6765], ["Ca", 0.6856, 0.9819, 0.5896], ["O", 0.3911, 0.8081, 0.6577], ["O", 0.6818, 0.2156, 0.6185], ["O", 0.1512, 0.3179, 0.9659], ["Ca", 0.7411, 0.4047, 0.8965], ["Ca", 0.832, 0.3353, 0.5834], ["Nb", 0.3671, 0.3617, 0.589], ["O", 0.4861, 0.9957, 0.9681], ["O", 0.9401, 0.7221, 0.8217], ["Ca", 0.6521, 0.6812, 0.9451], ["O", 0.8301, 0.1625, 0.5604], ["Ca", 0.0662, 0.2801, 0.7686], ["O", 0.0936, 0.9044, 0.6343], ["Nb", 0.9319, 0.319, 0.7066], ["O", 0.0097, 0.0002, 0.5606], ["N", 0.3358, 0.024, 0.664], ["Nb", 0.1591, 0.0087, 0.6774], ["Ca", 0.4892, 0.3967, 0.7639], ["O", 0.4991, 0.186, 0.7559], ["O", 0.191, 0.707, 0.6089], ["O", 0.2099, 0.707, 0.8242], ["Ca", 0.6818, 0.2871, 0.7846], ["O", 0.6717, 0.3359, 0.5583], ["N", 0.3029, 0.3609, 0.8561], ["Ca", 0.1895, 0.9949, 0.9453], ["O", 0.6951, 0.4286, 0.6738], ["O", 0.0092, 0.9907, 0.9679], ["Ca", 0.2356, 0.1216, 0.8761], ["O", 0.4853, 0.4227, 0.7209], ["Nb", 0.8241, 0.3195, 0.9476], ["Ca", 0.5194, 0.1831, 0.5853], ["O", 0.3503, 0.5068, 0.6735], ["O", 0.0035, 0.3493, 0.6126], ["O", 0.1727, 0.3378, 0.5603], ["N", 0.8237, 0.1568, 0.964], ["O", 0.1061, 0.6907, 0.6612], ["N", 0.193, 0.8402, 0.5619], ["Ca", 0.9125, 0.6206, 0.6853], ["O", 0.0158, 0.3668, 0.6737], ["O", 0.2196, 0.0072, 0.8322], ["O", 0.6711, 0.83, 0.5599]]}, "definitions": "The barrier for holes is the channel's valence edge less the insulator's, and that for electrons is the insulator's conduction edge less the channel's. By our own rule, the glass's valence edge passes over one filled level for every 20 anions, which in oxides usually puts it 0.2 to 0.7 eV under the highest, and with nitrogen can put it further. Its conduction edge passes over up to as many empty levels that are spread over fewer than ten atoms.", "run_times": ["r²SCAN and HSE06 on the channel's crystal (8 atoms): 8 s on 16 vCPUs (Intel Xeon).", "melt, quench and vibrations of the glass with PET-MAD, 6 runs (112 atoms): 1,343 to 2,165 s each on 4 vCPUs (AMD EPYC, Intel Xeon).", "r²SCAN relaxation of the glass in the DFT code, 6 runs (112 atoms): 249 to 1,914 s each on 16 vCPUs (AMD EPYC, Intel Xeon).", "levels of the glass in the DFT code, once with HSE06 and twice with dielectric-dependent PBE0, 6 runs (112 atoms): 320 to 601 s each on 16 vCPUs (AMD EPYC, Intel Xeon).", "melt and quench of the insulator on the channel with PET-MAD, 10 runs (280 atoms): 1,275 to 2,240 s each on 16 vCPUs (AMD EPYC).", "r²SCAN relaxation of the stack in the DFT code, 10 runs (376 atoms): 302 to 714 s each on 16 vCPUs (AMD EPYC, Intel Xeon)."]}